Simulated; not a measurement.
{"formula": "IrPtBi4", "space_group": "P2/m", "property": "optical response and colour of a metal", "method": {"name": "r²SCAN+rVV10", "program": "dft", "known_error": "In our tests on 21 metals, its reflectance near 633 nm missed the measured one by 4 percentage points in the median, but by 19 to 28 in copper, TiN and AuAl₂, and in an earlier test by 38 in VN."}, "notes": ["The spectrum is that of independent particles, without local fields or spin–orbit coupling. The free electrons' damping isn't calculated, but taken as 0.1 eV. The transitions between bands are smeared by 0.1 eV, and their lifetimes, which would smooth peaks and dips, are left out.", "A reflectance is a flat surface's at normal incidence, and the colour is that of its mirror reflection in daylight. They and ε are means over polarisations. The film is free-standing and has that mean ε, and the sunlight is AM1.5G. The sphere is far smaller than the wavelength, and a value for a range is a mean over photon energy.", "Local fields would change ε most for light polarised perpendicular to its layers.", "The lowest plasmon is taken as the first energy at which ε₁ rises through zero with an ε₂ under 2, or under 5 if that zero is sharp. The strongest peak of energy loss can lie far higher. Over 8 eV ε₁ often grazes zero, so the plasmon can be many eV wide, and another zero could have counted. Its energy hasn't been tested against measurement."], "values": {"unscreened_plasma_energy_of_free_electrons_eV": 6.76, "least_unscreened_plasma_energy_over_polarisations_eV": 6.06, "polarisation_of_plasmon_and_onset": "in the direction in which the crystal conducts best", "lowest_plasmon_eV": 16.29, "interband_onset_eV": null, "reflectance_percent": {"450 nm": 61, "550 nm": 62, "633 nm": 60, "650 nm": 61}, "permittivity_at_633_nm": {"ε1": -6.1, "ε2": 21}, "interband_ε2": {"0.5 eV": 64, "0.75 eV": 32, "1 eV": 25, "1.25 eV": 23, "1.5 eV": 21, "2 eV": 20, "3 eV": 14, "5 eV": 5.8}, "plasmonic_quality_−ε1/ε2_at_633_nm": 0.29, "colour_CIELAB": {"L*": 82, "a*": -1, "b*": 0, "C*": 1}, "sunlight_absorbed_by_an_opaque_piece_percent": 31, "daylight_through_a_10_nm_film_percent": 20, "width_of_hyperbolic_range_eV": 0.0, "absorption_of_a_small_sphere_in_water_um2_per_um3": {"400 to 700 nm": 14, "700 to 1350 nm": 4.6}, "mean_interband_ε2_from_800_to_2500_nm": 29}, "structure": {"cell": {"a": 5.779, "b": 3.953, "c": 6.794, "beta": 90.29}, "sites": [["Ir", "1a", 0, 0, 0], ["Pt", "1f", 0, 0.5, 0.5], ["Bi", "2m", 0.2699, 0, 0.6716], ["Bi", "2n", 0.2669, 0.5, 0.1615]], "relaxed_in": "r²SCAN+rVV10", "starting_structure": "a calculated one from the Alexandria database"}, "ground_state": {"method": "r²SCAN+rVV10", "program": "dft", "energy_above_hull_meV_per_atom": 110, "magnetic_order": "none"}, "notes_on_the_results": {"notes": ["The free electrons' plasma energy is 6.76 eV (7.3 along b, 6.9 nearly perpendicular to the ab plane and 6.1 at 3° from a). The plasmon is given for light polarised in the direction in which the crystal conducts best. That polarisation's ε₁ first rises through zero at 9.44 eV, but with an ε₂ of 2.2 that is too damped to count as a plasmon. With such a loss a zero counts only if its width is under a fifth of its energy, and this one's width is more than that energy. The lowest zero that is sharp, or has little loss, is the plasmon at 16.29 eV.", "For light polarised in the direction in which the crystal conducts best, the ε₂ of the transitions between bands is already over 1 at 0.3 eV, the lowest energy that is looked at, so no onset is given. A clear window, in which it stays under 1 just above the plasmon, is looked for only where the plasmon lies under 5 eV.", "At 633 nm, by axis, ε is −10 + 22i along b, −7.6 + 23i nearly perpendicular to the ab plane and −0.64 + 18i at 8° from a. Depending on the polarisation, the reflectance runs from 52 to 65%, a contrast of 13 points.", "The absorption of a small sphere of it in water has no strong, clear peak between 0.5 and 5 eV, but rises to 98 μm² per μm³ by 5 eV. The sphere's plasmon needs ε₁ near −3.5 and a small ε₂.", "From 2.00 eV to 2.13 eV, ε₁ is negative for one polarisation and positive for another. But to count as hyperbolic it has to be larger in size than ε₂ in both, and no such range is 0.05 eV wide. Within that stretch it comes nearest at 2.08 eV, where ε is −8.9 + 22i along b and 0.53 + 20i at 9° from a."]}, "run_times": {"this_property": ["r²SCAN+rVV10 single point with independent-particle optics (6 atoms, 400 k-points, 200-point k-mesh for the optics, 104 bands, k·p interpolation between the k-points): 92 s on 4 vCPUs (AMD EPYC)."]}}